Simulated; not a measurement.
{"material": "amorphous Zr₅₈Hf₄₂ oxynitride with 30% N", "nominal_atomic_percent": {"Hf": 15.33, "N": 19.05, "O": 44.44, "Zr": 21.17}, "how_its_cells_were_made": "The learned potential PET-MAD-S 1.6 cooled 6 melts of about 101 atoms (starting temperature 4300 to 4500 K) at 94 to 300 K/ps, with its pressure corrected to DFT's, to 45% of their starting temperature, and then to 300 K in a few ps. VASP, in r²SCAN+rVV10 without spin, then relaxed each glass's atoms and volume at 0 K. Springs kept the hot anions from pairing. So fast a quench leaves more disorder than a real glass has, and the composition may really crystallise or unmix.", "cell": "Number 4 of 6. One cell's values scatter about the glass's.", "atoms_in_the_cell": {"Hf": 16, "N": 20, "O": 46, "Zr": 22}, "structure": {"method": "A learned potential's quench, last relaxed in r²SCAN+rVV10 by our DFT code.", "cubic_cell_side_angstrom": 10.958, "positions_angstrom": {"Hf": [[4.57, 3.04, 8.04], [8.23, 5.2, 4.14], [1.01, 2.62, 7.52], [8.38, 7.53, 6.64], [10.33, 7.91, 9.45], [6.48, 3.99, 1.77], [3.39, 5.73, 5.37], [6.96, 2.5, 9.92], [4.45, 0.03, 10.63], [8.3, 7.43, 1.06], [0.13, 5.33, 5.83], [6.42, 0.63, 2.13], [5.5, 3.33, 5.04], [5.75, 6.79, 2.99], [10.15, 2.47, 4.83], [2.29, 8.19, 1.0]], "N": [[6.27, 10.52, 3.98], [3.03, 7.17, 7.11], [7.4, 2.24, 1.05], [0.54, 3.12, 9.45], [10.27, 3.5, 6.72], [5.36, 1.68, 6.37], [4.61, 7.2, 4.64], [7.92, 0.71, 9.13], [0.64, 9.02, 10.72], [6.44, 3.85, 8.36], [8.27, 9.53, 5.83], [2.68, 9.74, 5.01], [8.97, 3.42, 3.35], [0.15, 0.63, 8.18], [2.18, 3.89, 1.49], [0.45, 6.22, 8.85], [8.6, 5.86, 8.52], [10.54, 0.98, 0.38], [9.54, 8.44, 2.51], [0.66, 3.92, 4.33]], "O": [[3.19, 1.27, 4.42], [6.78, 8.35, 2.26], [9.0, 9.16, 10.91], [5.0, 5.81, 1.49], [8.84, 3.26, 9.31], [8.79, 1.13, 5.9], [2.51, 0.96, 10.27], [5.15, 9.84, 6.27], [1.22, 6.78, 2.22], [4.42, 0.65, 1.61], [4.63, 6.67, 9.12], [2.91, 9.88, 7.73], [8.97, 5.61, 6.0], [6.51, 7.4, 7.45], [3.88, 8.46, 2.29], [5.11, 1.7, 9.55], [0.65, 1.15, 5.7], [5.74, 2.34, 3.25], [10.47, 3.7, 0.97], [7.07, 7.57, 10.43], [1.11, 9.49, 2.44], [7.39, 3.76, 5.55], [1.89, 1.32, 2.17], [3.22, 9.41, 10.55], [8.86, 8.81, 8.29], [0.46, 9.03, 7.98], [0.11, 9.68, 4.94], [3.74, 4.08, 4.08], [2.55, 6.54, 10.79], [10.16, 6.03, 3.76], [9.83, 6.5, 0.09], [10.51, 1.06, 3.32], [2.9, 1.88, 7.49], [6.8, 4.57, 10.81], [7.71, 5.81, 2.13], [3.45, 4.18, 9.41], [6.37, 10.56, 0.35], [1.64, 6.69, 4.93], [5.44, 9.76, 9.05], [7.59, 7.26, 4.56], [1.84, 4.65, 6.94], [6.19, 4.9, 3.72], [10.57, 7.48, 6.03], [4.55, 4.47, 6.51], [8.43, 10.95, 2.29], [4.71, 3.27, 1.1]], "Zr": [[8.32, 4.11, 7.36], [4.72, 8.28, 7.82], [8.01, 9.21, 3.72], [0.18, 7.85, 3.67], [6.58, 5.95, 9.27], [3.51, 2.47, 2.67], [1.61, 8.44, 6.38], [9.83, 1.45, 9.47], [7.39, 9.75, 9.66], [10.06, 10.58, 6.52], [1.59, 10.28, 9.3], [1.41, 0.22, 3.89], [9.3, 2.04, 1.87], [0.44, 4.78, 2.52], [10.18, 4.85, 9.84], [6.82, 0.15, 5.88], [2.45, 5.9, 8.63], [3.6, 4.87, 0.41], [3.62, 0.4, 6.29], [10.37, 10.0, 1.26], [4.4, 9.19, 4.12], [1.3, 2.31, 0.3]]}}, "density": {"method": "The volume that VASP's r²SCAN+rVV10 gave after the learned potential's quench.", "known_error": "It was 4% from the measured density (root mean square) in 45 oxide glasses and dense films.", "g_per_cm3": 7.42}, "thermal_conductivity": {"method": "Calculated by the harmonic theory of Allen and Feldman, in r²SCAN+rVV10 without spin, by our plane-wave PAW DFT code. That relaxed the cell's atoms again at its volume, to 0.003 eV/Å, and found its force constants by perturbation theory, at 500 eV and Γ. They were interpolated to 4×4×4 wavevectors, with the long-ranged forces of the Born charges. A mode's diffusivity sums its couplings to the others by the heat flux, and we gave that sum's delta function a Gaussian's standard deviation of 1.1 meV, which is four spacings of the lower half of the modes. The modes have Bose–Einstein statistics, and the structure is frozen at every temperature. Anharmonicity, the long free paths of sound waves, any electrons' heat and a film's interfaces are left out.", "known_error": "It usually reads low, and it failed its check on films. For about 55 bulk oxide glasses at room temperature, it gave a median 0.8 of the measured value, and 0.65 to 1.1 for eight in ten. About a quarter of those were measured as diffusivities, which we multiplied by our own heat capacities. For 19 oxide and nitride films the median was 0.8 too, but that range was 0.5 to 1.6, and it predicted the changes between one laboratory's films no better than assuming none. In–Zn and In–Ga–Zn oxides read 0.45 to 0.75, and no oxide of Hf or Zr could be checked. Other temperatures are nearly unchecked, and the cold values can be much lower still, as Si₃N₄'s was at 100 K.", "at_300_k_w_per_m_k": 0.912, "along_x_y_and_z_at_300_k_w_per_m_k": [0.921, 0.899, 0.918], "by_temperature_w_per_m_k": {"100 K": 0.443, "150 K": 0.622, "200 K": 0.753, "250 K": 0.847, "300 K": 0.912, "400 K": 0.994, "500 K": 1.04, "600 K": 1.07}}, "dielectric_response": {"method": "Perturbation theory in r²SCAN+rVV10 by our DFT code, on a shifted 2×2×2 mesh, with the ions' part from the harmonic modes at Γ. One soft mode can dominate that part in a cell.", "known_error": "These weren't themselves checked against measurements. In 356 oxide cells both constants were a median 2% above those of a method in VASP, whose static constant erred by about 25% against measured oxides. That one was 1.6 to 1.8 times too high for five of nine films with much La or Zr, and only 0.4 to 0.6 of the four highest measured constants, those of Nb₂O₅, SrTa₂O₆, LaLuO₃ and a bismuth borate.", "electronic_dielectric_constant": 5.69, "static_dielectric_constant": 26.2, "mean_born_charges_e": {"Hf": 5.14, "N": -3.39, "O": -2.73, "Zr": 5.06}}, "notes_on_the_results": {"remarks": ["1 of the 6 melts showed Bragg peaks at first, and ended amorphous only when cooled again, faster."]}, "run_times": ["r²SCAN+rVV10 relaxation, perturbation theory with a field and Allen–Feldman sums in our DFT code (104 atoms): 835 s on 16 vCPUs (AMD EPYC)."]}